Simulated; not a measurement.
{"formula": "Fe9Rh7", "space_group": "Pm-3m", "property": "optical response and colour of a metal", "method": {"name": "r²SCAN", "program": "dft", "known_error": "In our tests on 21 metals, its reflectance near 633 nm missed the measured one by 4 percentage points in the median, but by 19 to 28 in copper, TiN and AuAl₂, and in an earlier test by 38 in VN."}, "notes": ["The spectrum is that of independent particles, without local fields or spin–orbit coupling. The free electrons' damping isn't calculated, but taken as 0.1 eV. The transitions between bands are smeared by 0.1 eV, and their lifetimes, which would smooth peaks and dips, are left out.", "A reflectance is a flat surface's at normal incidence, and the colour is that of its mirror reflection in daylight. They and ε are means over polarisations. The film is free-standing and has that mean ε, and the sunlight is AM1.5G. The sphere is far smaller than the wavelength, and a value for a range is a mean over photon energy. The dip is the lowest clear local minimum from 390 to 750 nm, and its place is only rough.", "These are the figures of the magnetic order that is given, and can change much with that order. The plasma energy and colour can be far off if the moments are false.", "The lowest plasmon is taken as the first energy at which ε₁ rises through zero with an ε₂ under 2, or under 5 if that zero is sharp. The strongest peak of energy loss can lie far higher. Over 8 eV ε₁ often grazes zero, so the plasmon can be many eV wide, and another zero could have counted. Its energy hasn't been tested against measurement.", "The remaining notes are on the crystal's structure and ground state.", "r²SCAN can give a metal moments that are too large, or that the real one lacks, and can choose the wrong order."], "caution": "The crystal's structure or ground state is in some doubt; see the notes after the results.", "values": {"unscreened_plasma_energy_of_free_electrons_eV": 5.14, "lowest_plasmon_eV": 8.64, "interband_onset_eV": null, "reflectance_percent": {"450 nm": 59, "550 nm": 57, "633 nm": 54, "650 nm": 53}, "permittivity_at_633_nm": {"ε1": 8.3, "ε2": 26}, "dip_in_reflectance": {"wavelength_nm": 720, "reflectance_percent": 52}, "interband_ε2": {"0.5 eV": 18, "0.75 eV": 26, "1 eV": 46, "1.25 eV": 28, "1.5 eV": 22, "2 eV": 26, "3 eV": 21, "5 eV": 6.7}, "colour_CIELAB": {"L*": 80, "a*": -2, "b*": -2, "C*": 3}, "sunlight_absorbed_by_an_opaque_piece_percent": 40, "daylight_through_a_10_nm_film_percent": 15, "absorption_of_a_small_sphere_in_water_um2_per_um3": {"400 to 700 nm": 10, "700 to 1350 nm": 5.0}, "mean_interband_ε2_from_800_to_2500_nm": 29}, "structure": {"cell": {"a": 5.96}, "sites": [["Fe", "1a", 0, 0, 0], ["Fe", "8g", 0.2473, 0.2473, 0.2473], ["Rh", "1b", 0.5, 0.5, 0.5], ["Rh", "3c", 0, 0.5, 0.5], ["Rh", "3d", 0.5, 0, 0]], "relaxed_in": "r²SCAN", "starting_structure": "a guess, made by putting other elements into another crystal's structure, and relaxing or resizing it with learned potentials"}, "ground_state": {"method": "r²SCAN", "program": "dft", "energy_above_hull_meV_per_atom": 0, "magnetic_order": "ferromagnetic"}, "notes_on_the_results": {"notes": ["The mean ε₁ first rises through zero at 0.78 eV, but with an ε₂ of 34 that is too damped to count as a plasmon. The lowest zero that is sharp, or has little loss, is the plasmon at 8.64 eV.", "Up to 8 eV, the mean ε₂ of the transitions between bands has local peaks of 46 at 1.0 eV and 29 at 2.4 eV. It is already over 1 at 0.3 eV, the lowest energy that is looked at, so no onset is given. A clear window, in which it stays under 1 just above the plasmon, is looked for only where the plasmon lies under 5 eV.", "The absorption of a small sphere of it in water has no strong, clear peak between 0.5 and 5 eV, but rises to 74 μm² per μm³ by 5 eV. The sphere's plasmon needs ε₁ near −3.5 and a small ε₂.", "The remaining notes are on the crystal's structure and ground state.", "The ground state leaves out spin–orbit coupling, which is strong on Rh, and can change or remove the moments, and with them the order and any gap."]}, "run_times": {"this_property": ["r²SCAN single point with independent-particle optics (16 atoms, 500 k-points, 299 bands, k·p interpolation between the k-points, spin-polarised): 3.0 min on 16 vCPUs (Intel Xeon)."]}}